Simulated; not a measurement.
{"formula": "Cs2K2BeP2", "space_group": "R-3m", "property": "relaxed structure and formation energy", "method": {"name": "r²SCAN+rVV10", "program": "dft"}, "notes": ["A learned potential took the relaxation's first steps, and DFT finished it. No distortion of lower symmetry was looked for, except any that an order of spins or orbitals brings, so the crystal may be unstable against one.", "The hull is built from a list of measured and predicted phases of these elements, in the same method. Most of those were relaxed by a learned potential and then loosely by DFT, which in a few left the potential's cell as it was.", "The formation energy is relative to bcc Cs, bcc K, hcp Be and black P (measured enthalpies usually start from red P or else from white P, which lies higher).", "Our list of phases has no other structure of this formula, so none was compared.", "The gap in r²SCAN+rVV10 is typically 20 to 30% too narrow, by our tests."], "values": {"formation_energy_eV_per_atom": -0.511, "energy_above_hull_meV_per_atom": 11, "cohesive_energy_eV_per_atom": 2.57, "band_gap_eV": 1.27, "gap_is_direct": false, "least_direct_gap_eV": 1.44, "density_g_per_cm3": 2.74, "volume_Å3_per_atom": 35.91, "magnetic_order": "none", "dimensions_of_bonding": 3, "is_polar": false, "nearest_neighbours_Å": {"Be–P": 1.98, "K–P": 3.4, "Cs–P": 3.57}, "neighbours": {"Cs": "4 P (3 at 3.57 and 1 at 3.67 Å) [CsP₄ tetrahedron, angles 105 to 114°]", "K": "3 P at 3.40 Å [KP₃, with angles of 112°]", "Be": "2 P at 1.98 Å (180° apart)", "P": "1 Be at 1.98 Å, 3 K at 3.40 Å and 4 Cs (3 at 3.57 and 1 at 3.67 Å) [PBeK₃Cs₄ cube]"}, "shortest_distances_of_other_pairs_Å": {"K–Be": 3.42, "K–K": 3.85, "Cs–Cs": 3.94}, "lowest_mixture_of_other_formulas": [{"formula": "Cs4BeP2", "space_group": "R-3m", "share_of_atoms": 0.5, "formation_energy_eV_per_atom": -0.53, "structure_is_by_analogy": true}, {"formula": "K4BeP2", "space_group": "R-3m", "share_of_atoms": 0.5, "formation_energy_eV_per_atom": -0.514, "structure_is_from": "the Materials Project"}], "energy_above_that_mixture_meV_per_atom": 11}, "structure": {"cell": {"a": 5.652, "c": 27.262}, "sites": [["Cs", "6c", 0, 0, 0.2073], ["K", "6c", 0, 0, 0.3709], ["Be", "3a", 0, 0, 0], ["P", "6c", 0, 0, 0.0727]], "relaxed_in": "r²SCAN+rVV10", "before_relaxation": {"source": "a calculated one, made by putting other elements into a structure from the Materials Project or the Crystallography Open Database and relaxing it with the learned potential PET-OMat", "space_group": "R-3m", "cell": {"a": 5.726, "c": 27.583}, "sites": [["Cs", "6c", 0, 0, 0.2091], ["K", "6c", 0, 0, 0.3721], ["Be", "3a", 0, 0, 0], ["P", "6c", 0, 0, 0.0724]]}}, "notes_on_the_results": {"notes": ["No moments survive from a start with parallel spins.", "The band gap is indirect, from the zone-boundary point k = (0.5, 0, 0.5) to Γ. The least direct gap lies at Γ. Here k is in the reciprocal axes of the conventional cell."], "on_the_method": {"known_error": "On compounds with a large volume per atom in our tests, it missed measured formation enthalpies by 0.06 eV per atom and volumes by 1.7% on average. Its competing phases and elements may have used any of our builds. Put on one zero, their energies agreed within 0.13 meV per atom in nine of ten, but about one magnetic run in fifty ended in another state."}}, "run_times": {"relaxation_and_ground_state": ["The learned potential PET-MAD, first guess at the structure, which DFT may not use (7 atoms): 11 s on 4 vCPUs (Intel Xeon).", "r²SCAN+rVV10 single point (7 atoms, 32 k-points, spin-polarised): 10 s on 4 vCPUs (Intel Xeon).", "r²SCAN+rVV10 relaxation (7 atoms, 32 k-points, 6 steps): 18 s on 4 vCPUs (Intel Xeon).", "r²SCAN+rVV10 relaxation (7 atoms, 196 k-points, 2 steps): 6 s on 16 vCPUs (Intel Xeon).", "r²SCAN+rVV10 single point with band energies, 3 runs (7 atoms, 32 k-points): from 6 s (bands at 20 k-points) to 17 s (bands at 47 k-points) on 4 vCPUs (Intel Xeon), summing to 31 s.", "Together these used 6.3 vCPU-minutes."]}}